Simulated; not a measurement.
{"material": "Pd(001) on SnO₂(110) (rutile structure)", "family": "metal films on oxides and halides", "design": {"metal": "Pd(001)", "substrate": "SnO2(110)"}, "interface": "Pd(001) on SnO₂(110) (rutile structure)", "metal_structure": "fcc", "model": "A clean film on a clean face, at 0 K. It is strained to a common cell with at least six of its atoms to a layer, and never to a smaller one or a multiple of that, even where the two lattices match, so it usually meets the face at many different sites. The work of adhesion is the work to part them, or twice the metal's surface energy if that is less. The contact angle follows from it by the Young–Dupré equation.", "method": "r²SCAN+rVV10 with PAW at 450 eV, in the DFT code. The learned potential PET-MAD searched for the face's reconstruction and the film's placing, and DFT relaxed the lowest that it found, with the ceramic's lower half held and the film's outer layers rigid. There is no dipole correction. Each material's crystal and surface energy, and an insulator's band edges, were calculated once beforehand, and aren't among this design's timed runs.", "check_against_measurements": {"summary": "The work of adhesion was compared with published wetting, mostly read at second hand (Harding 1970, Ogino 1973, Li 1992, Gladkikh 2015, and others). Nearly all is of liquid drops, whose works were divided by 0.78, the median ratio of the liquids' measured tensions to the calculated surface energies. On 46 pairs, changes were 0.73 J/m² off, against 0.84 for predicting none, but changes of substrate alone were no better than predicting none, and Fe, Co and Ni on silica came out about 1 J/m² too low. So the least change is supported only for a change of metal. A single contact angle, fitted to all pairs, does better, at 0.60. Pairs that reacted in the laboratory were left out, though some are allowed here, such as Ti on MgO. The angle was not scored, and the height and the barrier are unchecked. Three pairs that were found later, on Y₂O₃ and BaTiO₃, were missed by 0.4 to 0.6 J/m², and leave those figures nearly as they are. Only 16 of the listed crystals were compared, so the rest are unchecked, as are films of Sb, Bi and compounds.", "properties": {"work of adhesion": {"bar": "missed, with an error in a change of 0.73 J/m² where at most 0.45 was allowed, and 73% of signs right where 80% were needed", "least_change_taken_as_resolved": "0.8 J/m²"}}, "failed": {"a work of adhesion's change between two substrates": "an error in a change of 0.68 J/m², against a bar of 0.45 and 0.60 for predicting no change"}}, "warnings": ["A barrier below about 1 eV may be no barrier at all, since r²SCAN's Fermi level stops near its own conduction edge, which lies up to 0.8 eV below HSE06's."], "work_of_adhesion_J_per_m2": 1.71, "work_to_part_J_per_m2": 1.71, "work_to_part_before_sides_relax_J_per_m2": 2.38, "work_to_part_by_PET_MAD_J_per_m2": 1.13, "contact_angle_degrees": 101, "metal_surface_energy_J_per_m2": 2.1, "ceramic_surface_energy_mean_of_both_faces_J_per_m2": 1.61, "first_layer_above_highest_ceramic_atom_angstrom": 1.53, "first_layer_to_nearest_ceramic_atom": {"Pd–O": {"least_angstrom": 2.04, "mean_angstrom": 2.52}, "Pd–Sn": {"least_angstrom": 2.7, "mean_angstrom": 3.07}}, "area_angstrom2": 85.8, "film_principal_strains": [0.0493, -0.0178], "angle_as_laid_between_film_shortest_in_plane_bond_and_face_shortest_repeat_degrees": 25.0, "k_mesh": [4, 2, 1], "electron_barrier_with_HSE06_edges_eV": 0.19, "ceramic_HSE06_gap_on_its_mesh_eV": 2.92, "barrier_range_over_the_middle_atoms_eV": 1.34, "barrier_definition": "The bulk's HSE06 conduction edge, lined up on the electrostatic potential at the slab's middle atoms, less the slab's r²SCAN+rVV10 Fermi level. The range is the span of those atoms' line-ups. That span is between single sites of a thin, relaxed slab, and isn't the mean's error. In 101 test designs the innermost atoms alone moved the mean by at most about 0.25 eV.", "bulk_HSE06_and_r2SCAN_edges_seconds_on_16_CPUs": 33, "structure_relaxed_by_PET_MAD": {"cell_angstrom": [[0.0, -6.395, 0.0], [13.424, -3.197, 0.0], [0.0, 0.0, 27.719]], "elements": ["O", "O", "O", "O", "Sn", "Sn", "Sn", "Sn", "Sn", "Sn", "Sn", "Sn", "O", "O", "O", "O", "O", "O", "O", "O", "O", "O", "O", "O", "O", "O", "O", "O", "Sn", "Sn", "Sn", "Sn", "Sn", "Sn", "Sn", "Sn", "O", "O", "O", "O", "O", "O", "O", "O", "O", "O", "O", "O", "O", "O", "O", "O", "Sn", "Sn", "Sn", "Sn", "Sn", "Sn", "Sn", "Sn", "O", "O", "O", "O", "O", "O", "O", "O", "O", "O", "O", "O", "Pd", "Pd", "Pd", "Pd", "Pd", "Pd", "Pd", "Pd", "Pd", "Pd", "Pd", "Pd", "Pd", "Pd", "Pd", "Pd", "Pd", "Pd", "Pd", "Pd", "Pd", "Pd", "Pd", "Pd", "Pd", "Pd", "Pd", "Pd", "Pd", "Pd", "Pd", "Pd", "Pd", "Pd", "Pd", "Pd", "Pd", "Pd", "Pd", "Pd", "Pd", "Pd", "Pd", "Pd"], "positions_angstrom": [[3.355, -6.395, 5.5], [3.355, -3.197, 5.5], [10.067, -6.395, 5.5], [10.067, -3.197, 5.5], [6.712, -6.395, 6.886], [6.712, -3.198, 6.886], [13.423, -6.395, 6.886], [13.423, -3.198, 6.886], [3.356, -4.796, 6.672], [3.356, -1.599, 6.672], [10.068, -4.796, 6.672], [10.068, -7.994, 6.672], [1.244, -4.796, 6.657], [1.244, -1.599, 6.657], [7.956, -4.796, 6.657], [7.956, -7.994, 6.657], [5.467, -4.796, 6.657], [5.467, -1.599, 6.657], [12.179, -4.796, 6.657], [12.179, -7.994, 6.657], [3.356, -6.395, 8.12], [3.356, -3.198, 8.12], [10.068, -6.395, 8.12], [10.068, -3.198, 8.12], [6.712, -6.395, 8.879], [6.712, -3.197, 8.879], [13.423, -6.395, 8.879], [13.423, -3.197, 8.879], [3.356, -6.395, 10.178], [3.356, -3.197, 10.178], [10.068, -6.395, 10.178], [10.068, -3.197, 10.178], [6.712, -4.796, 10.178], [6.712, -1.599, 10.178], [0.0, -1.599, 10.178], [0.0, -4.796, 10.178], [4.66, -4.796, 10.178], [4.66, -1.599, 10.178], [11.371, -4.796, 10.178], [11.371, -7.994, 10.178], [2.052, -4.796, 10.178], [2.052, -1.599, 10.178], [8.764, -4.796, 10.178], [8.764, -7.994, 10.178], [6.71, -6.4, 11.526], [6.683, -3.197, 11.524], [-0.046, -3.19, 11.517], [-0.009, -0.007, 11.513], [3.398, -6.399, 12.224], [3.442, -3.178, 12.216], [10.104, -6.377, 12.222], [10.108, -3.2, 12.222], [6.776, -6.397, 13.597], [6.698, -3.212, 13.596], [13.42, -6.402, 13.588], [13.503, -3.188, 13.584], [3.36, -4.782, 13.484], [3.364, -1.586, 13.513], [10.093, -4.773, 13.525], [10.081, -7.989, 13.485], [1.325, -4.76, 13.396], [1.317, -1.63, 13.48], [8.04, -4.774, 13.513], [8.023, -8.029, 13.518], [5.413, -4.843, 13.599], [5.424, -1.572, 13.688], [12.151, -4.757, 13.69], [12.141, -8.032, 13.586], [3.169, -6.359, 14.829], [3.389, -3.188, 14.789], [10.1, -6.395, 14.772], [10.045, -3.146, 14.847], [15.88, -12.232, 16.542], [14.641, -9.537, 16.177], [13.531, -13.374, 16.265], [19.7, -13.659, 16.261], [18.466, -11.171, 16.478], [17.307, -14.907, 16.577], [23.233, -15.161, 16.622], [22.036, -12.461, 16.437], [20.762, -16.226, 16.296], [25.775, -14.098, 16.412], [24.619, -17.855, 16.524], [15.353, -14.19, 18.352], [14.16, -11.559, 18.339], [13.0, -8.995, 18.321], [19.085, -15.666, 18.38], [17.844, -13.059, 18.364], [16.583, -10.396, 18.377], [22.687, -17.088, 18.393], [21.444, -14.439, 18.368], [20.291, -11.871, 18.318], [25.186, -15.983, 18.364], [23.935, -13.328, 18.39], [15.999, -12.31, 20.273], [14.779, -9.694, 20.273], [13.559, -13.472, 20.273], [19.66, -13.763, 20.273], [18.44, -11.147, 20.273], [17.22, -14.926, 20.273], [23.321, -15.216, 20.273], [22.101, -12.6, 20.273], [20.881, -16.379, 20.273], [25.762, -14.054, 20.273], [24.542, -17.832, 20.273], [15.389, -14.199, 22.219], [14.169, -11.583, 22.219], [12.949, -8.967, 22.219], [19.05, -15.652, 22.219], [17.83, -13.036, 22.219], [16.61, -10.42, 22.219], [22.711, -17.106, 22.219], [21.491, -14.49, 22.219], [20.27, -11.874, 22.219], [25.152, -15.943, 22.219], [23.932, -13.327, 22.219]]}, "structure_relaxed_by_DFT": {"cell_angstrom": [[0.0, -6.395, 0.0], [13.424, -3.197, 0.0], [0.0, 0.0, 27.719]], "elements": ["O", "O", "O", "O", "Sn", "Sn", "Sn", "Sn", "Sn", "Sn", "Sn", "Sn", "O", "O", "O", "O", "O", "O", "O", "O", "O", "O", "O", "O", "O", "O", "O", "O", "Sn", "Sn", "Sn", "Sn", "Sn", "Sn", "Sn", "Sn", "O", "O", "O", "O", "O", "O", "O", "O", "O", "O", "O", "O", "O", "O", "O", "O", "Sn", "Sn", "Sn", "Sn", "Sn", "Sn", "Sn", "Sn", "O", "O", "O", "O", "O", "O", "O", "O", "O", "O", "O", "O", "Pd", "Pd", "Pd", "Pd", "Pd", "Pd", "Pd", "Pd", "Pd", "Pd", "Pd", "Pd", "Pd", "Pd", "Pd", "Pd", "Pd", "Pd", "Pd", "Pd", "Pd", "Pd", "Pd", "Pd", "Pd", "Pd", "Pd", "Pd", "Pd", "Pd", "Pd", "Pd", "Pd", "Pd", "Pd", "Pd", "Pd", "Pd", "Pd", "Pd", "Pd", "Pd", "Pd", "Pd"], "positions_angstrom": [[3.355, -6.395, 5.5], [3.355, -3.197, 5.5], [10.067, -6.395, 5.5], [10.067, -3.197, 5.5], [6.712, -6.395, 6.886], [6.712, -3.198, 6.886], [13.423, -6.395, 6.886], [13.423, -3.198, 6.886], [3.356, -4.796, 6.672], [3.356, -1.599, 6.672], [10.068, -4.796, 6.672], [10.068, -7.994, 6.672], [1.244, -4.796, 6.657], [1.244, -1.599, 6.657], [7.956, -4.796, 6.657], [7.956, -7.994, 6.657], [5.467, -4.796, 6.657], [5.467, -1.599, 6.657], [12.179, -4.796, 6.657], [12.179, -7.994, 6.657], [3.356, -6.395, 8.12], [3.356, -3.198, 8.12], [10.068, -6.395, 8.12], [10.068, -3.198, 8.12], [6.712, -6.395, 8.879], [6.712, -3.197, 8.879], [13.423, -6.395, 8.879], [13.423, -3.197, 8.879], [3.356, -6.395, 10.178], [3.356, -3.197, 10.178], [10.068, -6.395, 10.178], [10.068, -3.197, 10.178], [6.712, -4.796, 10.178], [6.712, -1.599, 10.178], [0.0, -1.599, 10.178], [0.0, -4.796, 10.178], [4.66, -4.796, 10.178], [4.66, -1.599, 10.178], [11.371, -4.796, 10.178], [11.371, -7.994, 10.178], [2.052, -4.796, 10.178], [2.052, -1.599, 10.178], [8.764, -4.796, 10.178], [8.764, -7.994, 10.178], [6.712, -6.401, 11.505], [6.686, -3.196, 11.513], [-0.042, -3.192, 11.499], [-0.007, -0.007, 11.498], [3.407, -6.404, 12.204], [3.436, -3.183, 12.192], [10.111, -6.377, 12.196], [10.113, -3.204, 12.202], [6.778, -6.397, 13.594], [6.715, -3.215, 13.612], [13.432, -6.406, 13.591], [13.507, -3.191, 13.588], [3.366, -4.786, 13.463], [3.37, -1.592, 13.491], [10.099, -4.776, 13.506], [10.087, -7.987, 13.456], [1.338, -4.769, 13.366], [1.33, -1.634, 13.446], [8.057, -4.781, 13.477], [8.038, -8.027, 13.477], [5.414, -4.844, 13.559], [5.423, -1.577, 13.668], [12.15, -4.763, 13.649], [12.141, -8.034, 13.557], [3.174, -6.37, 14.803], [3.423, -3.195, 14.761], [10.113, -6.405, 14.739], [10.068, -3.14, 14.826], [15.862, -12.221, 16.486], [14.664, -9.584, 16.127], [13.531, -13.42, 16.221], [19.673, -13.72, 16.217], [18.487, -11.174, 16.388], [17.273, -14.888, 16.52], [23.259, -15.133, 16.571], [21.99, -12.489, 16.36], [20.811, -16.268, 16.239], [25.788, -14.122, 16.344], [24.585, -17.868, 16.439], [15.347, -14.19, 18.279], [14.152, -11.554, 18.282], [12.998, -8.995, 18.233], [19.084, -15.669, 18.29], [17.836, -13.052, 18.28], [16.595, -10.396, 18.293], [22.678, -17.092, 18.294], [21.44, -14.435, 18.297], [20.28, -11.874, 18.254], [25.179, -15.999, 18.278], [23.942, -13.32, 18.312], [15.998, -12.308, 20.164], [14.778, -9.692, 20.164], [13.558, -13.471, 20.164], [19.659, -13.762, 20.164], [18.439, -11.146, 20.164], [17.218, -14.924, 20.164], [23.32, -15.215, 20.164], [22.1, -12.599, 20.164], [20.88, -16.378, 20.164], [25.761, -14.052, 20.164], [24.54, -17.831, 20.164], [15.388, -14.198, 22.11], [14.168, -11.582, 22.11], [12.947, -8.965, 22.11], [19.049, -15.651, 22.11], [17.829, -13.035, 22.11], [16.608, -10.419, 22.11], [22.71, -17.104, 22.11], [21.49, -14.488, 22.11], [20.269, -11.872, 22.11], [25.151, -15.942, 22.11], [23.93, -13.326, 22.11]]}, "run_times": ["search of a film's placings with PET-MAD (116 atoms): 178 s on 16 vCPUs (AMD EPYC).", "r²SCAN+rVV10 relaxation of a slab, 5 runs (44 to 116 atoms): 23 to 249 s each on 16 vCPUs (AMD EPYC, Intel Xeon).", "r²SCAN+rVV10 levels of a slab (116 atoms): 95 s on 16 vCPUs (AMD EPYC)."]}